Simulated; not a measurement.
{"formula": "Li4Cu3O6", "space_group": "Cm", "property": "magnetic ground state among collinear orders", "method": {"name": "r²SCAN", "program": "dft", "known_error": "On oxides and halides that come out as metals without a U in our tests, it told rightly whether a magnet has a net moment or is an antiferromagnet in 25 of 44, and gave moments to 32 of 38 that have no magnetic order. Its competing phases and elements may have used any of our builds. Put on one zero, their energies agreed within 0.13 meV per atom in nine of ten, but about one magnetic run in fifty ended in another state."}, "notes": ["The moments are spins alone, and a site's is that within a sphere whose radius is about 0.4 of its atom's shortest bond.", "A label such as Cu1 counts that element's sites, in the structure's order.", "The polarisation is averaged over about 0.1 eV.", "Without a U, r²SCAN can turn an insulating oxide or halide with moments into a metal.", "r²SCAN can give a metal moments that are too large, or that the real one lacks, and can choose the wrong order."], "caution": "Some of these results are doubtful; see the notes after them.", "values": {"magnetic_order": "ferromagnetic", "kind_of_order_is_decided_in_this_method": false, "net_moment_μB_per_formula_unit": 1.0, "magnetisation_T": 0.089, "site_moments_μB": {"Cu1": 0.11, "Cu2": 0.59, "Cu3": 0.04, "Cu4": 0.31, "O2": 0.07, "O3": 0.07, "O5": 0.08, "O6": 0.03, "O8": 0.08}, "spin_polarisation_at_fermi_level_percent": 100, "whole_band_gap_of_the_insulating_spin_eV": 1.11, "list_of_orders": [{"order": "parallel spins", "energy_meV_per_magnetic_atom": 0}, {"order": "spins opposed in none of the Cu4–Cu4 pairs at 2.72 Å, all of the Cu2–Cu4 pairs at 3.33 Å, all at 4.56 Å and all of the Cu4–Cu4 pairs at 5.21 Å", "energy_meV_per_magnetic_atom": 0.6}, {"order": "spins opposed in none of the Cu4–Cu4 pairs at 2.72 Å, all of the Cu2–Cu4 pairs at 3.33 Å, none at 4.56 Å and none of the Cu4–Cu4 pairs at 5.21 Å", "energy_meV_per_magnetic_atom": 2.0}, {"order": "spins opposed in all of the Cu4–Cu4 pairs at 2.72 Å, half of the Cu2–Cu4 pairs at 3.33 Å, all at 4.56 Å and half of the Cu4–Cu4 pairs at 5.21 Å", "energy_meV_per_magnetic_atom": 6.1}]}, "structure": {"cell": {"a": 10.062, "b": 8.159, "c": 7.19, "beta": 116.83}, "sites": [["Li", "2a", 0, 0, 0], ["Li", "2a", 0.4045, 0, 0.693], ["Li", "4b", 0.0224, 0.3374, 0.0458], ["Li", "4b", 0.2206, 0.1639, 0.2896], ["Li", "4b", 0.3179, 0.3389, 0.6006], ["Cu", "2a", 0.2255, 0, 0.9087], ["Cu", "2a", 0.5159, 0, 0.4204], ["Cu", "4b", 0.0063, 0.1636, 0.416], ["Cu", "4b", 0.2118, 0.3333, 0.8885], ["O", "2a", 0.0822, 0, 0.3146], ["O", "2a", 0.6033, 0, 0.9341], ["O", "2a", 0.7976, 0, 0.8], ["O", "2a", 0.9222, 0, 0.4992], ["O", "4b", 0.1034, 0.3208, 0.3453], ["O", "4b", 0.1394, 0.1638, 0.9938], ["O", "4b", 0.3169, 0.1649, 0.8353], ["O", "4b", 0.4183, 0.1731, 0.4949]], "relaxed_in": "r²SCAN", "starting_structure": "a calculated one from the Materials Project"}, "ground_state": {"method": "r²SCAN", "program": "dft", "energy_above_hull_meV_per_atom": 17}, "notes_on_the_results": {"notes": ["By their coarse meshes of k-points, the list's energies can be several meV off.", "Learned potentials relaxed some other structures of this formula and put them higher, and DFT didn't calculate them, so one may still be lower.", "The magnetic order is undecided, since the lowest states are too close to rank with confidence. One of them has opposed spins and no net moment, and the values are for another.", "This is the lowest state found from 16 collinear starts. The list's distances and energies, per magnetic atom, are from rougher runs with fewer k-points, on the structure relaxed from parallel spins. With the full k-points, and relaxed only where that promised a gain, the best other state lies 0.7 meV per magnetic atom higher. The list leaves out further states, from +3.3 up. The atoms that count as magnetic here are half of the Cu.", "The ground state's Fermi level lies about 0.5 eV above a gap of about 0.3 eV, with 2 electrons between them for every 26 atoms. It is a half-metal, with its gap in the minority spin."]}}